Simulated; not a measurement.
{"formula": "Li4Sm3YSe8", "space_group": "R-3m", "property": "band gap", "method": {"name": "HSE06, without phonons or spin–orbit coupling", "program": "our DFT code", "known_error": "In our tests on six semiconductors with 4f electrons in the core, HSE06's gap was narrower than the measured one, mostly an edge of absorption, by 0.35 eV on average and by up to 0.6."}, "notes": ["Whether the gap is direct is left open, since the calculated cell is nearly 4 copies of a smaller one, whose bands it folds together.", "Real 4f levels can lie within the gap, and absorb light below it.", "The remaining notes are on the crystal's structure and ground state.", "Sm is calculated as trivalent, with its 4f electrons held in the core, so their moment and levels are left out. Its PAW file is pslibrary's, regenerated with an added f projector that was set by agreement with VASP.", "Sm's empty 4f level may really lie below the conduction band, and narrow the gap."], "structure": {"cell": {"a": 8.246, "c": 19.537}, "sites": [["Li", "3a", 0, 0, 0], ["Li", "9e", 0.5, 0, 0], ["Sm", "9d", 0.5, 0, 0.5], ["Y", "3b", 0, 0, 0.5], ["Se", "6c", 0, 0, 0.252], ["Se", "18h", 0.1645, 0.8355, 0.5847]], "relaxed_in": "r²SCAN", "starting_structure": "a calculated one from the Alexandria database"}, "values": {"band_gap_eV": 2.22, "gap_type": null, "least_direct_gap_eV": null}, "ground_state": {"method": "r²SCAN", "program": "our DFT code", "energy_above_hull_meV_per_atom": 1, "band_gap_eV": 1.82, "magnetic_order_without_4f_moments": "none"}, "run_times": {"this_property": ["Our DFT code, HSE06 single point with band energies (16 atoms, 3×3×3 k-mesh, bands at 2 k-points): 2.0 min on 16 vCPUs (Intel Xeon)."]}}